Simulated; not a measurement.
{"formula": "ZnSb2O4", "space_group": "P4_2/mbc", "property": "relaxed structure and formation energy", "method": {"name": "r²SCAN", "program": "dft", "known_error": "On oxides and halides in our tests, it missed measured formation enthalpies by 0.07 eV per atom and volumes by 1% on average. Its competing phases and elements may have used any of our builds. Put on one zero, their energies agreed within 0.13 meV per atom in nine of ten, but about one magnetic run in fifty ended in another state."}, "notes": ["A learned potential took the relaxation's first steps, and DFT finished it. No distortion of lower symmetry was looked for, except any that an order of spins or orbitals brings, so the crystal may be unstable against one.", "The values with spin–orbit coupling rest on a further run, with no atom moved. All the others leave it out.", "The hull is built from a list of measured and predicted phases of these elements, in the same method. Most of those were relaxed by a learned potential and then loosely by DFT, which in a few left the potential's cell as it was.", "A label such as O1 counts that element's sites, in the structure's order.", "The formation energy is relative to hcp Zn, rhombohedral Sb and O₂ molecules.", "The gap in r²SCAN is typically 20 to 30% too narrow, by our tests."], "values": {"formation_energy_eV_per_atom": -1.48, "energy_above_hull_meV_per_atom": 0, "cohesive_energy_eV_per_atom": 4.04, "band_gap_eV": 3.03, "gap_is_direct": false, "least_direct_gap_eV": 3.04, "density_g_per_cm3": 5.68, "volume_Å3_per_atom": 15.56, "magnetic_order": "none", "formation_energy_with_spin_orbit_eV_per_atom": -1.47, "band_gap_with_spin_orbit_eV": 3.02, "least_direct_gap_with_spin_orbit_eV": 3.04, "dimensions_of_bonding": 3, "is_polar": false, "nearest_neighbours_Å": {"Sb–O": 1.95, "Zn–O": 2.07}, "neighbours": {"Zn": "6 O (4 at 2.07 and 2 at 2.19 Å) [ZnO₆ octahedron, angles 83 to 97°]", "Sb": "3 O (1 at 1.95 and 2 at 2.00 Å) [SbO₃ trigonal pyramid]", "O1": "2 Sb at 2.00 Å and 1 Zn at 2.19 Å", "O2": "1 Sb at 1.95 Å and 2 Zn at 2.07 Å"}, "shortest_distances_of_other_pairs_Å": {"Zn–Zn": 2.97, "Zn–Sb": 3.43, "Sb–Sb": 3.54}, "lowest_mixture_of_other_formulas": [{"formula": "Sb2O3", "space_group": "Fd-3m", "share_of_atoms": 0.714, "formation_energy_eV_per_atom": -1.406, "structure_is_from": "the Materials Project"}, {"formula": "ZnO", "space_group": "P6_3mc", "share_of_atoms": 0.286, "formation_energy_eV_per_atom": -1.636, "structure_is_from": "the Materials Project"}], "energy_above_that_mixture_meV_per_atom": -8}, "measured": ["Measured at an unlisted temperature: a = 8.501 Å and c = 5.921 Å (Gavarri, Journal of Solid State Chemistry 43, 12, 1982; COD 1534439). The relaxed volume is 1.9% larger. In the measured cell, the relaxed fractional coordinates put every atom within 0.04 Å of its measured place.", "Measured: volume 15.28 Å³/atom (diffraction)."], "structure": {"cell": {"a": 8.559, "c": 5.949}, "sites": [["Zn", "4d", 0, 0.5, 0.25], ["Sb", "8h", 0.1633, 0.1782, 0], ["O", "8g", 0.1806, 0.6806, 0.25], ["O", "8h", 0.138, 0.4043, 0]], "relaxed_in": "r²SCAN", "before_relaxation": {"source": "a measured one from the Crystallography Open Database", "space_group": "P4_2/mbc", "cell": {"a": 8.501, "c": 5.921}, "sites": [["Zn", "4d", 0, 0.5, 0.25], ["Sb", "8h", 0.1601, 0.1784, 0], ["O", "8g", 0.1814, 0.6814, 0.25], ["O", "8h", 0.1418, 0.4048, 0]]}}, "notes_on_the_results": {"notes": ["Through its 6 O, Zn shares edges with 2 Zn, and corners with 8 Sb. Through its 3 O, Sb shares corners with 4 Zn and 2 Sb (Sb–O–Sb 125°).", "Learned potentials relaxed some other structures of this formula and put them higher, and DFT didn't calculate them, so one may still be lower. The nearest are in space groups P2_1/c and C2, and are estimated to lie about 50 and 140 meV per atom higher.", "The relaxed crystal is itself among the listed phases, one from the Materials Project, and the Materials Project or the COD lists a sample in its space group.", "No moments survive from a start with parallel spins.", "The band gap is indirect, from a point near k = (0.32, 0.32, 0) to Γ. The least direct gap lies at a point near k = (0.25, 0.25, 0). Here k is in the reciprocal axes of the conventional cell."]}, "run_times": {"relaxation_and_ground_state": ["r²SCAN single point, 3 runs (28 atoms): from 11 s (16 k-points) to 30 s (90 k-points) on 4 vCPUs (AMD EPYC), summing to 63 s.", "r²SCAN relaxation (28 atoms, 24 k-points, 5 steps): 10 s on 16 vCPUs (AMD EPYC).", "r²SCAN single point with band energies, 2 runs (28 atoms, 24 k-points): 9 s (bands at 30 k-points) and 15 s (bands at 59 k-points) on 16 vCPUs (AMD EPYC).", "r²SCAN single point with band energies (28 atoms, 24 k-points, bands at 12 k-points): 15 s on 4 vCPUs (AMD EPYC).", "r²SCAN+SOC single point with band energies, 2 runs (28 atoms, 16 k-points, bands at 14 k-points): 22 to 23 s each on 16 vCPUs (AMD EPYC).", "Together these used 26 vCPU-minutes."]}}